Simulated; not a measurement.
{"formula": "NiTiSnSe3", "space_group": "P2_1/m", "property": "Mössbauer parameters", "of": {"nucleus": "119Sn"}, "method": {"name": "r²SCAN+rVV10", "program": "dft", "known_error": "In our tests its isomer shifts missed 27 measured ones by 0.12 mm/s on average, and its splittings were typically a quarter off, and too large for tin(II)."}, "notes": ["The parameters are for atoms at rest. Velocities are for the γ ray of 23.87 keV. The splitting has the sign of eQVzz, for the excited level's tabulated quadrupole moment Q of −132 mb (Stone, IAEA, INDC(NDS)-0833, 2021).", "The isomer shift is against CaSnO₃ or SnO₂, from the density at the nucleus by a straight line that is fitted to the measured shifts of 27 sites. How well it ranks similar crystals hasn't been tested.", "Spin–orbit coupling is left out, which can move the gradients at and beside Sn. In our tests it moved some heavy elements' by next to nothing, and Bi's in Bi₂Se₃ by over half."], "caution": "The crystal's structure or ground state is in some doubt; see the notes after the results.", "structure": {"cell": {"a": 7.536, "b": 3.652, "c": 9.602, "beta": 108.52}, "sites": [["Ni", "2e", 0.0544, 0.25, 0.1168], ["Ti", "2e", 0.6804, 0.25, 0.6552], ["Sn", "2e", 0.1942, 0.25, 0.8285], ["Se", "2e", 0.0871, 0.25, 0.3681], ["Se", "2e", 0.5659, 0.25, 0.3661], ["Se", "2e", 0.7447, 0.25, 0.9269]], "relaxed_in": "r²SCAN+rVV10", "starting_structure": "a calculated one from the Alexandria database"}, "values": {"sites": {"Sn": {"isomer_shift_mm_per_s": 3.46, "quadrupole_splitting_mm_per_s": 1.16, "Vzz_1e21_V_per_m2": -12.8, "asymmetry": 0.77, "Vzz_axis": "at 41° to its shortest bond (to Ni)"}}}, "ground_state": {"method": "r²SCAN+rVV10", "program": "dft", "energy_above_hull_meV_per_atom": 110, "magnetic_order": "none"}, "notes_on_the_results": {"notes": ["By Löwdin's projections, Sn's valence shell holds 1.86 s and 1.91 p electrons, of which the p orbital along the axis of Vzz holds 0.78 electrons, and the two across it 0.56 each on average. These counts move charge from anions to cations, so they compare only between sites with like neighbours, and to about 0.03 electron. In our tests such counts followed large changes of a gradient, but not always those of about 10%. In a few test crystals an s electron was worth about +3.6 mm/s of shift, and a p electron −0.4.", "The remaining notes are on the crystal's structure and ground state.", "The ground state's bands, in r²SCAN+rVV10, touch or overlap only slightly, and that functional can close a real gap."]}, "run_times": {"this_property": ["r²SCAN+rVV10 single point with electric field gradients, 2 runs (12 atoms): 18 s (360 k-points) and 60 s (756 k-points) on 16 vCPUs.", "r²SCAN+rVV10 single point (12 atoms, 360 k-points): 51 s on 16 vCPUs (Intel Xeon).", "Together these used 34 vCPU-minutes."]}}